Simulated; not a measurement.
{"formula": "BaCa4Mg5", "space_group": "P4/mmm", "property": "Bader charges", "method": {"name": "r²SCAN, with Bader's analysis of the density", "program": "our DFT code", "known_error": "In our tests on over 100 crystals, our DFT code's and VASP's mean charges of an element differed by 0.01 e in the median, and by about 0.3 e at most, in perchlorates, where our DFT code's match a calculation with all the electrons."}, "notes": ["Sites are numbered by element in the order of the structure's list, and are given only where an element's atoms differ by 0.05 e or more.", "A Bader charge is not an oxidation state: in a salt it's usually smaller, and in an alloy it also counts how the atoms share the space.", "Our own script averages the atoms' charges, and gives any maximum of the density on a bond between two like atoms of a non-metal or metalloid to those atoms.", "Electrons between the atoms, as in an electride, count as an atom's unless the density has a maximum there."], "values": {"mean_charges_e": {"Ba": 0.87, "Ca": 1.2, "Mg": -1.13}, "charges_of_unlike_sites_e": {"Mg1": -1.2, "Mg2": -1.03, "Mg3": -1.21}, "mean_basin_volumes_Å3": {"Ba": 35.2, "Ca": 18.6, "Mg": 44.6}}, "structure": {"cell": {"a": 4.034, "c": 20.424}, "sites": [["Ba", "1a", 0, 0, 0], ["Ca", "2g", 0, 0, 0.2133], ["Ca", "2g", 0, 0, 0.4048], ["Mg", "1d", 0.5, 0.5, 0.5], ["Mg", "2h", 0.5, 0.5, 0.1212], ["Mg", "2h", 0.5, 0.5, 0.3088]], "relaxed_in": "r²SCAN", "starting_structure": "a calculated one from the Alexandria database"}, "ground_state": {"method": "r²SCAN", "program": "our DFT code", "energy_above_hull_meV_per_atom": 30, "magnetic_order": "none"}, "run_times": {"this_property": ["Our DFT code, r²SCAN single point with Bader charges (10 atoms, 288 k-points): 21 s on 4 vCPUs (AMD EPYC)."]}}